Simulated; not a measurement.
{"formula": "Sn5TeSe4", "space_group": "C2/m", "property": "Bader charges", "method": {"name": "r²SCAN+rVV10, with Bader's analysis of the density", "program": "our DFT code", "known_error": "In our tests on over 100 crystals, our DFT code's and VASP's mean charges of an element differed by 0.01 e in the median, and by about 0.3 e at most, in perchlorates, where our DFT code's match a calculation with all the electrons."}, "notes": ["Sites are numbered by element in the order of the structure's list, and are given only where an element's atoms differ by 0.05 e or more.", "A Bader charge is not an oxidation state: in a salt it's usually smaller, and in an alloy it also counts how the atoms share the space.", "Our own script averages the atoms' charges, and gives any maximum of the density on a bond between two like atoms of a non-metal or metalloid to those atoms.", "Electrons between the atoms, as in an electride, count as an atom's unless the density has a maximum there.", "The values leave out spin–orbit coupling.", "The remaining notes are on the crystal's structure and ground state.", "The ground state's two gaps alone don't show whether spin–orbit coupling has inverted the bands."], "caution": "The crystal's structure or ground state is in some doubt; see the notes after the results.", "values": {"mean_charges_e": {"Sn": 0.87, "Te": -0.7, "Se": -0.91}, "charges_of_unlike_sites_e": {"Sn1": 0.92, "Sn2": 0.87, "Sn3": 0.84}, "mean_basin_volumes_Å3": {"Sn": 24.0, "Te": 36.1, "Se": 30.3}}, "structure": {"cell": {"a": 14.183, "b": 4.281, "c": 10.487, "beta": 119.41}, "sites": [["Sn", "2a", 0, 0, 0], ["Sn", "4i", 0.2036, 0, 0.8088], ["Sn", "4i", 0.3947, 0, 0.6088], ["Te", "2c", 0, 0, 0.5], ["Se", "4i", 0.2032, 0, 0.2926], ["Se", "4i", 0.4067, 0, 0.1067]], "relaxed_in": "r²SCAN+rVV10", "starting_structure": "a calculated one from the Alexandria database"}, "ground_state": {"method": "r²SCAN+rVV10", "program": "our DFT code", "energy_above_hull_meV_per_atom": 40, "magnetic_order": "none"}, "notes_on_the_results": {"notes": ["The remaining notes are on the crystal's structure and ground state.", "The ground state's bands, in r²SCAN+rVV10, touch or overlap only slightly, and that functional can close a real gap."]}, "run_times": {"this_property": ["Our DFT code, r²SCAN+rVV10 single point with Bader charges (10 atoms, 144 k-points): 10 s on 16 vCPUs (AMD EPYC)."]}}